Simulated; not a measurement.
{"what": "Modifying a surface, as before an etch: added HF, on bare tetragonal SrTiO₃(001), SrO-ended", "coverage": "18 HF molecules in the cell, which is 14.9 per nm², or 9/2 for each (1×1) cell of the unreconstructed face (a tetragonal cell, with twice the cubic one's area)", "series": "The coverage changes, through 1, 3, 6, 9, 12 and 18 in the cell.", "method": "Plane-wave PAW DFT in our DFT code, with a smooth cutoff centred on 570 eV, a Γ-centred 2×2 mesh, a dipole correction, and Gaussian smearing of 0.02 eV, extrapolated to zero. Slabs and gases were relaxed in r²SCAN+rVV10. RPBE, rev-vdW-DF2 and HSE06 are single points on the r²SCAN+rVV10 structures and lattice, and of those only rev-vdW-DF2 has dispersion. The cell keeps the untreated lattice, so a modified layer can be strained. Energies have no zero-point, thermal or spin–orbit terms, and none is a barrier. Each slab's energy had a search for lower electronic states, spin-polarised ones included (a lighter one in HSE06). Each gas is the lowest of a few shapes, in each functional's own lowest spin, which needn't be the measured ground state.", "starting_surface": "Sr₂₄Ti₁₆O₅₆, over 121.1 Å². The slab was cut from the bulk crystal, with 5 planes, of which the lowest 2 are held. Its back is bare and relaxed. This slab is the plain cut of the crystal's low-temperature form, and leaves out any reconstruction of the real face.", "search": "Basin hopping with short anneals, on the learned potentials PET-MAD-XS and PET-MAD-S (1.6), which have no spin, tried 14,469 structures, with the added atoms on the surface, in its bonds and beneath it. From the lowest, 400 more were tried on another learned potential. The lowest structures with other added elements were also tried here, first on a learned potential. The surface's own atoms could move, but none was added or lost. A structure didn't count if a molecule had come off (but for a hydride that hydrogen bonds hold), if two like added atoms had bonded, if one lay among the held atoms, or if it stood over 6 Å above the starting top. DFT calculated 20 of them and relaxed 16, with PET-MAD-S choosing the optimiser's steps. The lowest in this cell needn't be the real surface's form, nor one that it can reach.", "known_errors": "This surface's values haven't been checked against measurements. On elemental metals, r²SCAN+rVV10 overbound 14 measured adatoms by a mean 12% of their bonds (0.41 eV), and RPBE erred by 5%. Against nine measured enthalpies of reactions among main-group gases, the bare electronic energies were off by a mean 2% (0.16 eV) in r²SCAN+rVV10, 8% in RPBE, 5% in rev-vdW-DF2 and 2% in HSE06. Against four of tungsten's fluorides, which also lack spin–orbit coupling, r²SCAN+rVV10 overbound by a mean 7% (0.9 eV). Removal energies haven't been checked against measurements, and aren't etch rates. They can jump by several eV between coverages, with how well the hole heals. Of about 1,600 whose remaining atoms another calculation also reached, a fifth were over 10% lower with the rest in its lowest known form. RPBE's removal energies can be far below the others'. In one test each on Si, TiN and HfO₂, relaxing the slabs in RPBE at its own volume raised them by 1, 5 and 19% (up to 0.65 eV), which closed under a fifth of that difference. A second search, twice as hard and from another seed, ended over 0.05 eV a cell above or below the first in 3 of 78 plain overlayers, and in 33 of 76 rebuilt layers. Those 33 differed by a median 3% of the mean reaction energy (0.04 eV), and four by over 10%. On the same structures and one k-point, VASP differed from our DFT code by a mean 0.7% in both 173 reaction energies (0.01 eV) and 100 removal energies (0.03 eV). Lower structures can still have been missed. A rebuilt layer's shift of levels depends on the structure that its search ended in, which all the methods share. In 76 such layers a second search moved it by a mean 22% (0.24 eV) in r²SCAN+rVV10, and by up to 2 eV, with a change of sign. It moved 78 plain overlayers' shifts by a mean 4%, and seven of those by 0.05 to 0.5 eV.", "lowest_structure_in_r²SCAN+rVV10": "Back bonds broken in the cell: 40. Added atoms that lie beneath a neighbour, other than H on N, O or a halogen: 10. Atoms other than H, N, O, S and halogens that lie over 1.2 Å from the starting places that they best match: 5 Sr (up to 3.2 Å; 4 lifted by over 1.5 Å, and at most 2.3). Still whole: 0 of the 18 HF. New bonds among the surface's own atoms: 2 Sr–O. Formed, and still on the surface: 8 H₂O (8 bonded to an atom of the surface).", "reaction_energies_eV (negative is downhill)": [{"reaction": "HF(g) → HF(surface, split or whole)", "mean_from_the_starting_surface": {"r²SCAN+rVV10": -1.69, "RPBE": -1.32, "rev-vdW-DF2": -1.55, "HSE06": -1.5}, "methods_on_its_sign": "they agree", "mean_from_12_to_18_in_the_cell": {"r²SCAN+rVV10": -1.48, "RPBE": -1.18, "rev-vdW-DF2": -1.38, "HSE06": -1.33}}], "taking_off_an_atom": {"about": "The energy to take one atom of the surface into the gas, alone or with ligands from within 5 Å. PET-MAD-S ranked up to 12 unlike atoms that have enough within that reach, mostly with only their own and the nearest others, and DFT relaxed what the easiest of those left behind. That had no further search, so each value is an upper bound on its reaction's energy in this cell. A lone atom was taken from a modified site. Bonds and moves are net changes, since a like atom can drop into the hole. Only these products were tried.", "from_this_surface": [{"leaves_as": "SrF₂(g)", "its_unpaired_electrons_in_r²SCAN+rVV10": 0, "energy_eV": {"r²SCAN+rVV10": 4.7, "RPBE": 3.11, "rev-vdW-DF2": 4.3, "HSE06": 3.9}, "methods_on_the_sign": "they agree", "bonds_cut": {"Sr–O": 3, "Sr–F": 6}, "net_bonds_gained_by_the_rest": {"Sr–O": 3}, "its_ligands": "It had 2 of its 2 ligands, but by the net change it left 1 of those behind, and took 1 from other atoms.", "atoms_tried": 6, "largest_move_of_the_rest_Å": 4.16}, {"leaves_as": "TiF₄(g)", "its_unpaired_electrons_in_r²SCAN+rVV10": 0, "energy_eV": {"r²SCAN+rVV10": 6.43, "RPBE": 3.18, "rev-vdW-DF2": 5.5, "HSE06": 4.92}, "methods_on_the_sign": "they agree", "bonds_cut": {"Ti–O": 5, "Sr–F": 8, "Ti–F": 2}, "net_bonds_gained_by_the_rest": {"Sr–O": 1, "Sr–H": 2, "Sr–F": -1}, "its_ligands": "It had 1 of its 4 ligands, and took 3 from other atoms.", "atoms_tried": 8, "largest_move_of_the_rest_Å": 2.39}, {"leaves_as": "H₂O(g)", "its_unpaired_electrons_in_r²SCAN+rVV10": 0, "energy_eV": {"r²SCAN+rVV10": 1.05, "RPBE": 0.41, "rev-vdW-DF2": 0.89, "HSE06": 0.74}, "methods_on_the_sign": "they agree", "bonds_cut": {"Sr–O": 2}, "net_bonds_gained_by_the_rest": {"Sr–F": -1}, "its_ligands": "It had 2 of its 2 ligands already.", "atoms_tried": 6, "largest_move_of_the_rest_Å": 0.55}]}, "the_modified_layer": {"about": "All in r²SCAN+rVV10, as means over each group. For the surface's own atoms, two numbers are the values before and after the modification. Bonds are judged by distance. A back bond joins two of the starting surface's atoms, other than H and terminal groups, and counts as broken once it's 25% longer or another atom has gone into it. ICOHP (more negative for a stronger covalent bond, and not a bond energy) and the bond order ICOBI come from our DFT code's own, still provisional projection, and compare only between bonds of the same elements. Bader's charges are left out where their basins are in doubt. Löwdin's depend on the projection, and show only trends. An H on an anion can lie near enough to Sr to count as bonded to it, here and in the removals, which is only a contact.", "added_atoms": [{"atoms": "6 F, bonded to 2 Sr and 1 Ti, with at least one of those over 0.6 Å above it", "height_over_those_Å": 0.07, "Bader_charge_e": -0.81, "Löwdin_charge_e": -0.64, "F–Ti": {"length_Å": 2.003, "ICOHP_eV": -3.25, "ICOBI": 0.38}, "F–Sr": {"length_Å": 2.598, "range_Å": [2.53, 2.77], "ICOHP_eV": -0.63, "ICOBI": 0.06}}, {"atoms": "4 F, bonded to 3 Sr", "height_over_those_Å": 0.8, "Bader_charge_e": -0.85, "Löwdin_charge_e": -0.79, "F–Sr": {"length_Å": 2.493, "range_Å": [2.35, 2.58], "ICOHP_eV": -0.91, "ICOBI": 0.1}}, {"atoms": "2 F, bonded to 2 Sr", "height_over_those_Å": 1.33, "Bader_charge_e": -0.84, "Löwdin_charge_e": -0.73, "F–Sr": {"length_Å": 2.489, "range_Å": [2.42, 2.55], "ICOHP_eV": -0.9, "ICOBI": 0.1}}, {"atoms": "2 F, bonded to 3 Sr and 1 Ti, with at least one of those over 0.6 Å above it", "height_over_those_Å": -0.16, "Bader_charge_e": -0.81, "Löwdin_charge_e": -0.64, "F–Ti": {"length_Å": 1.998, "ICOHP_eV": -3.27, "ICOBI": 0.37}, "F–Sr": {"length_Å": 2.65, "range_Å": [2.53, 2.73], "ICOHP_eV": -0.56, "ICOBI": 0.05}}, {"atoms": "2 F, bonded to 1 Sr", "height_over_those_Å": 1.69, "Bader_charge_e": -0.83, "Löwdin_charge_e": -0.68, "F–Sr": {"length_Å": 2.414, "ICOHP_eV": -0.97, "ICOBI": 0.11}}, {"atoms": "1 F, bonded to 2 Sr, with at least one of those over 0.6 Å above it", "height_over_those_Å": -1.32, "Bader_charge_e": -0.83, "Löwdin_charge_e": -0.73, "F–Sr": {"length_Å": 2.402, "range_Å": [2.38, 2.43], "ICOHP_eV": -1.01, "ICOBI": 0.11}}, {"atoms": "1 F, bonded to 3 Sr, with at least one of those over 0.6 Å above it", "height_over_those_Å": -0.47, "Bader_charge_e": -0.83, "Löwdin_charge_e": -0.74, "F–Sr": {"length_Å": 2.529, "range_Å": [2.38, 2.81], "ICOHP_eV": -0.8, "ICOBI": 0.08}}, {"atoms": "18 H, bonded to 1 O", "height_over_those_Å": 0.1, "Bader_charge_e": 0.64, "Löwdin_charge_e": 0.4, "H–O": {"length_Å": 0.983, "range_Å": [0.96, 1.01], "ICOHP_eV": -9.23, "ICOBI": 0.73}}], "lowest_and_highest_added_atom_over_the_starting_top_Å": [-0.95, 3.66], "mean_distance_to_the_nearest_like_added_atom_Å": {"F": 2.78, "H": 1.76}, "the_surface's_atoms": [{"atoms": "2 O, bonded to 1 H of the added atoms", "rise_Å": 0.21, "Bader_charge_e": [-1.34, -1.36], "change_of_Löwdin_charge_e": 0.08, "back_bonds_an_atom": {"before": 5.0, "kept": 3.5, "broken": 1.5, "new": {"Sr": 1.0}}, "kept_back_bonds": {"to": "Sr, Ti", "length_Å": [2.27, 2.448], "ICOHP_eV": [-2.81, -1.77], "ICOBI": [0.385, 0.23]}}, {"atoms": "2 O, bonded to 2 H of the added atoms", "rise_Å": 0.21, "Bader_charge_e": [-1.39, -1.27], "change_of_Löwdin_charge_e": 0.32, "back_bonds_an_atom": {"before": 3.0, "kept": 2.0, "broken": 1.0}, "kept_back_bonds": {"to": "Sr", "length_Å": [2.754, 2.557], "ICOHP_eV": [-0.74, -0.77], "ICOBI": [0.114, 0.088]}}, {"atoms": "6 lifted O, bonded to 2 H of the added atoms", "rise_Å": 2.85, "Bader_charge_e": [-1.39, -1.29], "change_of_Löwdin_charge_e": 0.3, "back_bonds_an_atom": {"before": 3.8, "kept": 1.3, "broken": 2.5, "new": {"Sr": 0.3}}, "kept_back_bonds": {"to": "Sr", "length_Å": [2.757, 2.682], "ICOHP_eV": [-0.74, -0.83], "ICOBI": [0.114, 0.095]}}, {"atoms": "1 lifted Sr, bonded to 3 F of the added atoms", "rise_Å": 1.85, "Bader_charge_e": [1.61, 1.72], "change_of_Löwdin_charge_e": 0.03, "back_bonds_an_atom": {"before": 7.0, "kept": 3.0, "broken": 4.0}, "kept_back_bonds": {"to": "O", "length_Å": [2.757, 2.569], "ICOHP_eV": [-0.74, -0.86], "ICOBI": [0.114, 0.1]}}, {"atoms": "1 lifted Sr, bonded to 4 F of the added atoms", "rise_Å": 2.29, "Bader_charge_e": [1.61, 1.72], "change_of_Löwdin_charge_e": 0.03, "back_bonds_an_atom": {"before": 7.0, "kept": 3.0, "broken": 4.0}, "kept_back_bonds": {"to": "O", "length_Å": [2.756, 2.574], "ICOHP_eV": [-0.74, -0.91], "ICOBI": [0.114, 0.106]}}, {"atoms": "2 Sr, bonded to 5 F of the added atoms", "rise_Å": 0.45, "Bader_charge_e": [1.61, 1.71], "change_of_Löwdin_charge_e": 0.01, "back_bonds_an_atom": {"before": 6.5, "kept": 4.5, "broken": 2.0, "new": {"O": 0.5}}, "kept_back_bonds": {"to": "O", "length_Å": [2.658, 2.865], "ICOHP_eV": [-0.59, -0.47], "ICOBI": [0.082, 0.056]}}, {"atoms": "2 Sr, bonded to 6 F of the added atoms", "rise_Å": 1.2, "Bader_charge_e": [1.61, 1.74], "change_of_Löwdin_charge_e": 0.03, "back_bonds_an_atom": {"before": 6.0, "kept": 1.0, "broken": 5.0, "new": {"O": 0.5}}, "kept_back_bonds": {"to": "O", "length_Å": [2.713, 2.945], "ICOHP_eV": [-0.62, -0.51], "ICOBI": [0.09, 0.058]}}, {"atoms": "2 lifted Sr, bonded to 6 F of the added atoms", "rise_Å": 1.56, "Bader_charge_e": [1.61, 1.72], "change_of_Löwdin_charge_e": 0.03, "back_bonds_an_atom": {"before": 7.0, "kept": 2.0, "broken": 5.0}, "kept_back_bonds": {"to": "O", "length_Å": [2.733, 2.873], "ICOHP_eV": [-0.68, -0.55], "ICOBI": [0.102, 0.06]}}, {"atoms": "8 Ti, bonded to 1 F of the added atoms", "rise_Å": -0.09, "Bader_charge_e": [2.32, 2.34], "change_of_Löwdin_charge_e": 0.09, "back_bonds_an_atom": {"before": 6.0, "kept": 5.0, "broken": 1.0}, "kept_back_bonds": {"to": "O", "length_Å": [1.957, 1.948], "ICOHP_eV": [-4.44, -4.7], "ICOBI": [0.62, 0.704]}}], "broken_back_bonds_in_the_cell": 40}, "levels_eV": {"about": "The edges are the highest filled and lowest empty levels on the mesh, from the vacuum over the top face. The whole slab's are often states of its untreated back, so the upper half's take only levels with a third or more of their weight above about the starting slab's middle, and can jump by 1 eV or more as a level crosses that share. They are a thin slab's, which may be surface states, and aren't the bulk's ionisation energy or electron affinity.", "edges": {"r²SCAN+rVV10": {"before": {"whole_slab": [-4.13, -1.73], "upper_half": [-4.13, -1.73]}, "after": {"whole_slab": [-6.88, -4.79], "upper_half": [-6.88, -4.12]}}, "HSE06": {"before": {"whole_slab": [-4.77, -1.25], "upper_half": [-4.77, -1.25]}, "after": {"whole_slab": [-7.59, -4.35], "upper_half": [-7.59, -3.71]}}}, "rise_of_the_vacuum_level_over_the_held_atoms'_potential": {"r²SCAN+rVV10": 3.1, "RPBE": 3.0, "rev-vdW-DF2": 2.95, "HSE06": 3.15}}, "other_structures": {"others_that_r²SCAN+rVV10_relaxed_to_within_0.01_to_0.2_eV_a_cell": 6, "some_with_other_sites_or_bonds (which needn't be the next lowest)": [{"r²SCAN+rVV10_energy_above_this_one_eV_a_cell": 0.19, "added_atoms": "18 H bonded to 1 O; 5 F bonded to 3 Sr; 4 F bonded to 3 Sr and 1 Ti, with at least one of those over 0.6 Å above it; 3 F bonded to 2 Sr; 3 F bonded to 2 Sr and 1 Ti, with at least one of those over 0.6 Å above it; 1 F bonded to 1 Sr; 1 F bonded to 1 Sr and 1 Ti, with at least one of those over 0.6 Å above it; 1 F bonded to 2 Sr, with at least one of those over 0.6 Å above it. Broken bonds of the surface's own: 44. New ones: 2."}, {"r²SCAN+rVV10_energy_above_this_one_eV_a_cell": 7.18, "added_atoms": "10 H bonded to 1 F; 8 F bonded to 1 H and 2 Sr; 8 H bonded to 1 O; 6 F bonded to 2 Sr; 2 F bonded to 1 H; 2 F held by hydrogen bonds alone. Broken bonds of the surface's own: 0."}]}, "structure": {"about": "Relaxed in r²SCAN+rVV10, in Cartesian Å, and without its 40 deepest atoms.", "cell": [[11.005, 0.0, 0.0], [0.0, 11.005, 0.0], [0.0, 0.0, 27.0]], "added": ["H 0.12 1.59 13.50", "H 10.61 3.06 13.30", "H 9.38 9.86 13.26", "H 1.76 6.52 13.10", "H 6.22 4.24 13.07", "H 9.20 8.35 12.97", "F 10.49 0.15 12.93", "F 2.92 7.86 12.85", "H 7.73 3.70 12.82", "H 3.84 9.23 12.68", "H 0.34 6.10 12.67", "H 4.16 10.79 12.52", "H 1.76 8.98 12.41", "H 0.63 10.16 12.40", "F 9.33 3.71 12.29", "F 4.36 4.31 12.13", "F 9.95 7.08 11.98", "F 6.55 7.07 11.94", "F 3.62 1.40 11.94", "F 7.11 1.00 11.73", "F 8.95 10.23 10.44", "F 2.46 5.25 10.26", "H 10.91 3.96 10.11", "F 2.61 8.33 9.87", "F 0.32 0.20 9.87", "F 5.33 0.19 9.81", "F 8.01 3.06 9.81", "F 5.78 5.27 9.79", "F 10.59 5.65 9.78", "F 2.98 2.50 9.77", "F 8.33 7.83 9.77", "H 0.53 2.75 9.38", "H 6.01 7.71 9.30", "H 4.95 8.80 9.14", "H 9.22 10.04 8.92", "H 1.95 4.77 8.89"], "others": ["O 0.41 2.53 13.44", "O 8.71 9.15 13.23", "O 1.21 5.73 12.94", "O 6.87 3.95 12.42", "O 4.40 9.90 12.21", "Sr 2.14 3.52 11.93", "O 1.24 9.60 11.85", "Sr 6.91 9.53 11.48", "Sr 4.17 6.59 11.22", "Sr 9.44 1.44 11.17", "Sr 8.26 5.61 10.98", "Sr 5.55 2.56 10.70", "O 0.20 3.04 10.25", "Sr 2.84 10.85 10.10", "Sr 10.91 8.24 10.08", "O 5.44 8.29 9.84", "O 9.65 9.64 8.11", "O 1.53 4.35 8.07", "O 9.56 1.38 7.97", "O 4.16 9.61 7.94", "O 1.41 9.79 7.90", "O 1.22 7.05 7.90", "Ti 2.75 8.11 7.88", "Ti 0.15 0.12 7.87", "O 6.94 9.68 7.86", "Ti 8.27 2.70 7.85", "O 4.03 6.81 7.84", "O 6.80 1.45 7.84", "Ti 5.58 10.97 7.83", "Ti 5.54 5.36 7.81", "Ti 10.86 5.54 7.80", "Ti 8.13 8.15 7.80", "O 1.31 1.56 7.80", "Ti 2.89 2.69 7.80", "O 4.22 4.04 7.78", "O 6.79 6.93 7.77", "O 9.68 4.12 7.73", "O 4.05 1.31 7.70", "O 9.59 6.90 7.64", "O 6.92 4.18 7.63", "Sr 8.28 11.00 6.03", "Sr 0.02 8.29 6.01", "Sr 2.75 5.48 6.00", "Sr 2.79 10.93 6.00", "Sr 5.44 8.22 5.99", "O 10.95 0.00 5.97", "Sr 5.55 2.71 5.96", "Sr 10.99 2.77 5.96", "O 2.73 8.28 5.95", "Sr 8.23 5.46 5.94", "O 8.26 8.34 5.93", "O 5.52 10.96 5.93", "O 0.10 5.46 5.92", "O 2.69 2.83 5.92", "O 8.28 2.69 5.91", "O 5.46 5.54 5.89"]}, "run_times": ["r²SCAN+rVV10 relaxation of the starting surface in our DFT code, with other functionals' single points (96 atoms): 449 s on 16 vCPUs (AMD EPYC).", "r²SCAN+rVV10 relaxations of a gas in our DFT code, with other functionals' single points, 4 runs (2 to 5 atoms): 167 to 1,851 s each on 8 vCPUs (AMD EPYC, Intel Xeon).", "relaxations with the treatment undone, on the learned potential PET-MAD-S (1.6): 81 s on 16 vCPUs (Intel Xeon).", "HSE06 single points in our DFT code, from r²SCAN+rVV10's states (96 atoms): 1,074 s on 32 vCPUs (Intel Xeon).", "basin hopping on the learned potentials PET-MAD-XS and PET-MAD-S (1.6), 2 runs (132 atoms): 2,981 to 5,315 s each on 16 vCPUs (AMD EPYC).", "random changes to structures, with no calculation, 2 runs: 12 s each on 4 vCPUs (Intel Xeon).", "relaxations with a learned potential, and not DFT, 4 runs (132 atoms): 2 to 37 s each on one shared H100.", "r²SCAN+rVV10 relaxations of a coverage's candidates in our DFT code, with other functionals' single points (132 atoms): 7,607 s on 16 vCPUs (Intel Xeon).", "r²SCAN+rVV10 relaxations of the surfaces that products leave behind, in our DFT code, with other functionals' single points (127 atoms): 4,311 s on 16 vCPUs (Intel Xeon).", "HSE06 single points in our DFT code, from r²SCAN+rVV10's states (132 atoms): 145 s on one H100."]}